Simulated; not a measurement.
{"formula": "Na2SrMg(PO4)2", "space_group": "C2/c", "property": "dielectric response", "method": {"name": "r²SCAN perturbation theory, at 0 K", "program": "dft", "known_error": "In our tests against measurements, in r²SCAN, electronic permittivities of main-group and closed-shell compounds were typically 4% too high (65 crystals), and static ones under 20 were 4% off (85, mostly measured at room temperature)."}, "notes": ["The indices and the reflectance, at normal incidence, hold well below the gap and above the vibrations, and the polarisability is by Clausius and Mossotti's relation. A single permittivity is a mean over directions, and the single index and the reflectance follow from the mean electronic permittivity. The principal indices are listed lowest first, and the birefringence is their spread.", "Tensors have x along a and y in the plane of a and b, and a Born tensor is that of the atom at its site's listed position, with a row for each direction of the field. An element's sites are numbered in the structure's order.", "The listed frequencies are harmonic, at Γ and transverse, with each degenerate set given once. Stability away from Γ wasn't calculated.", "The remaining notes are on the crystal's structure and ground state.", "The gap in r²SCAN is typically 20 to 30% too narrow, by our tests."], "structure": {"cell": {"a": 9.068, "b": 5.297, "c": 13.475, "beta": 89.94}, "sites": [["Na", "8f", 0.1674, 0.4767, 0.4111], ["Sr", "4e", 0, 0.9408, 0.25], ["Mg", "4a", 0, 0, 0], ["P", "8f", 0.1672, 0.4798, 0.1328], ["O", "8f", 0.0711, 0.2464, 0.1093], ["O", "8f", 0.1012, 0.2878, 0.5788], ["O", "8f", 0.1726, 0.4674, 0.7437], ["O", "8f", 0.1764, 0.065, 0.909]], "relaxed_in": "r²SCAN", "starting_structure": "a calculated one from the Open Quantum Materials Database"}, "values": {"static_permittivity": 9.21, "electronic_permittivity": 2.62, "ionic_permittivity": 6.59, "refractive_index": 1.62, "principal_refractive_indices": [1.614, 1.62, 1.622], "birefringence": 0.008, "reflectance_below_the_gap": 0.056, "electronic_polarisability_Å3_per_formula_unit": 13.5, "static_permittivity_tensor": [[11.8, 0, 0.06], [0, 8.88, 0], [0.06, 0, 6.95]], "electronic_permittivity_tensor": [[2.62, 0, 0], [0, 2.63, 0], [0, 0, 2.61]], "born_charges_e": [{"site": "Na", "mean": 1.11, "tensor": [[1.09, 0.01, 0], [-0.01, 1.08, 0], [0, -0.02, 1.17]]}, {"site": "Sr", "mean": 2.48, "tensor": [[2.56, 0, -0.01], [0, 2.56, 0], [0, 0, 2.32]]}, {"site": "Mg", "mean": 2.33, "tensor": [[2.27, 0.07, 0], [-0.09, 2.3, 0.05], [-0.01, -0.14, 2.42]]}, {"site": "P", "mean": 3.24, "tensor": [[3.27, -0.09, -0.02], [0.04, 3.36, 0.06], [-0.01, -0.01, 3.08]]}, {"site": "O1", "mean": -1.74, "tensor": [[-1.6, -0.59, -0.13], [-0.59, -2.16, -0.19], [-0.13, -0.14, -1.45]]}, {"site": "O2", "mean": -1.71, "tensor": [[-1.45, -0.46, -0.21], [-0.44, -2.08, -0.41], [-0.18, -0.43, -1.62]]}, {"site": "O3", "mean": -1.58, "tensor": [[-1.35, -0.12, -0.02], [-0.12, -1.38, 0.23], [-0.02, 0.19, -2.02]]}, {"site": "O4", "mean": -1.72, "tensor": [[-2.38, 0.14, 0.38], [0.13, -1.25, -0.05], [0.35, -0.02, -1.54]]}], "infrared_active_frequencies_cm-1": [94, 97, 103, 131, 145, 149, 155, 155, 161, 161, 171, 179, 192, 193, 211, 223, 226, 248, 317, 324, 326, 333, 386, 405, 409, 422, 430, 433, 557, 570, 571, 582, 586, 602, 982, 984, 1017, 1020, 1030, 1032, 1103, 1134], "permittivity_that_each_adds": [1.19, 0.0, 0.09, 0.39, 0.11, 0.07, 0.68, 0.01, 0.01, 0.43, 0.24, 0.68, 0.21, 0.01, 0.15, 0.48, 0.02, 0.0, 0.48, 0.03, 0.4, 0.0, 0.27, 0.0, 0.01, 0.0, 0.01, 0.0, 0.09, 0.04, 0.02, 0.03, 0.01, 0.0, 0.02, 0.0, 0.03, 0.13, 0.14, 0.03, 0.1, 0.0], "other_optical_frequencies_cm-1": [51, 69, 104, 107, 115, 122, 128, 130, 143, 151, 159, 166, 170, 180, 186, 207, 213, 214, 235, 269, 280, 426, 427, 437, 440, 564, 568, 575, 578, 591, 596, 985, 986, 1000, 1001, 1013, 1014, 1133, 1175], "highest_polar_longitudinal_frequency_cm-1": 1176}, "ground_state": {"method": "r²SCAN", "program": "dft", "energy_above_hull_meV_per_atom": 0, "magnetic_order": "none"}, "notes_on_the_results": {"notes": ["Of the 6.59 that the ions add to the mean permittivity, 1.19 comes from the vibration at 94 cm⁻¹ (kinetic energy 62% Sr and 27% O), 0.68 from that at 155 cm⁻¹ (59% O and 32% Na) and 0.68 from that at 179 cm⁻¹ (71% Na and 26% O). The polar vibrations' mean frequency, weighted by what each adds and taken over inverse squares, is 153 cm⁻¹.", "The lowest optical vibration's kinetic energy is 61% Sr and 29% O, and the highest one's 58% O and 42% P.", "The structure's symmetry forbids piezoelectricity."]}, "run_times": {"this_property": ["r²SCAN DFPT Γ-point phonons, permittivity and Born charges with their ground state (28 atoms, 32 k-points, further k-points of its own for the field's response): 70 s on 16 vCPUs (AMD EPYC)."]}}